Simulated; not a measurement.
{"formula": "Co2TiSn", "space_group": "Fm-3m", "property": "surface energy and work function", "of": {"face": "(1 1 0)", "termination": "Co2TiSn, with Co2TiSn at 2.14 Å beneath it as cut"}, "method": {"name": "r²SCAN on a slab", "program": "dft", "known_error": "In our r²SCAN tests on four faces of Fe and Ni, work functions were 0.25 to 1.0 eV too low, and Fe's mean surface energy matched measurement; other magnets' are untested."}, "notes": ["Those differ slightly, which adds to the error of any difference between the runs, and can by itself fail a check.", "The slab was started in the crystal's magnetic order, and no other was tried at the face.", "The surface stress is rough: in our test on one face of a metal, it went from 0.8 to 1.9 N/m with the mesh and the thickness.", "The moments are sizes, for each element's outermost atoms, however deep those lie. Each is within a sphere whose radius is about 0.4 of its atom's shortest bond, so a change in that bond at the face changes the value by that alone.", "The cut breaks 15.4 Co–Co (3.03 Å), 15.4 Co–Sn (2.62 Å), 15.4 Co–Ti (2.62 Å) and 15.4 Ti–Sn (3.03 Å) bonds per nm², for the two new faces together.", "The slab is bare and stoichiometric. A learned potential (PET-OMat) chose its cut and starting positions, from which r²SCAN relaxed it. A reconstruction may have been missed, and no other thickness was tried.", "The values leave out spin–orbit coupling.", "The remaining notes are on the crystal's structure and ground state.", "r²SCAN can give a metal moments that are too large, or that the real one lacks, and can choose the wrong order."], "values": {"surface_energy_J_per_m2": 2.01, "work_function_eV": 4.49, "tensile_surface_stress_averaged_over_directions_N_per_m": 2.7, "outer_atoms_move_out_from_slab_middle_A": {"Co": -0.12, "Ti": -0.09, "Sn": 0.21}, "moment_within_spheres_of_topmost_atoms_μB": {"Co": 1.29}, "their_moment_within_spheres_in_the_crystal_μB": {"Co": 1.25}}, "structure": {"cell": {"a": 6.056}, "sites": [["Co", "8c", 0.25, 0.25, 0.25], ["Ti", "4a", 0, 0, 0], ["Sn", "4b", 0.5, 0.5, 0.5]], "relaxed_in": "r²SCAN", "starting_structure": "a measured one from the Crystallography Open Database", "slab": {"atoms": 20, "thickness_A": 10.7, "surface_cell": {"a": 4.28, "b": 6.06, "gamma": 90.0}}}, "ground_state": {"method": "r²SCAN", "program": "dft", "energy_above_hull_meV_per_atom": 0, "magnetic_order": "ferromagnetic"}, "run_times": {"this_property": ["The learned potential PET-OMat, first guess at the structure, which DFT may not use (4 atoms): 9 s on 4 vCPUs (Intel Xeon).", "The learned potential PET-OMat, screening and relaxations of candidate slabs, 3 runs (at most 96 atoms): from 19 s (1 face) to 97 s (8 faces) on 16 vCPUs, summing to 2.6 min.", "r²SCAN relaxation in a fixed cell, 4 runs (spin-polarised, cell with vacuum): from 28 s (16 atoms, 81 k-points, 4 steps) to 1.8 min (32 atoms, 36 k-points, 5 steps) on 16 vCPUs (AMD EPYC), summing to 5.1 min.", "r²SCAN single point, 7 runs (spin-polarised): from 28 s (12 atoms, 169 k-points, cell with vacuum) to 1.8 min (32 atoms, 81 k-points, cell with vacuum) on 16 vCPUs (AMD EPYC), summing to 6.8 min.", "r²SCAN single point, 3 runs (4 atoms, spin-polarised): from 55 s (3,211 k-points) to 1.9 min (3,627 k-points) on 4 vCPUs (AMD EPYC), summing to 3.8 min.", "r²SCAN relaxation in a fixed cell (12 atoms, 81 k-points, spin-polarised, cell with vacuum, 9 steps): 3.8 min on 16 vCPUs (AMD EPYC).", "Together these used 5.2 vCPU-hours.", "These runs were for 5 cuts of its faces together."]}}